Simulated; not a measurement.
{"formula": "La3Ru2Ga3", "space_group": "C2/m", "property": "relaxed structure and formation energy", "method": {"name": "r²SCAN", "program": "dft", "known_error": "On alloys and other crystals with few anions or none in our tests, it missed measured formation enthalpies by 0.05 eV per atom and volumes by 1.5% on average. Its competing phases and elements may have used any of our builds. Put on one zero, their energies agreed within 0.13 meV per atom in nine of ten, but about one magnetic run in fifty ended in another state."}, "notes": ["The hull is built from a list of measured and predicted phases of these elements, in the same method. Most of those were relaxed by a learned potential and then loosely by DFT, which in a few left the potential's cell as it was.", "In our tests the cohesive energies of 22 transition metals missed by 0.4 eV per atom on average, and a compound carries its elements' errors in proportion.", "The states at the Fermi level are averaged over about 0.1 eV.", "A label such as La1 counts that element's sites, in the structure's order.", "The formation energy is relative to double hcp La, hcp Ru and α-Ga.", "Our list of phases has no other structure of this formula, so none was compared."], "structure": {"cell": {"a": 16.152, "b": 4.598, "c": 5.099, "beta": 97.88}, "sites": [["La", "2a", 0, 0, 0], ["La", "4i", 0.1622, 0, 0.5634], ["Ru", "4i", 0.2071, 0, 0.0851], ["Ga", "2d", 0, 0.5, 0.5], ["Ga", "4i", 0.3578, 0, 0.949]], "relaxed_in": "r²SCAN", "before_relaxation": {"source": "a calculated one from the Open Quantum Materials Database", "space_group": "C2/m", "cell": {"a": 16.145, "b": 4.599, "c": 5.147, "beta": 98.59}, "sites": [["La", "2a", 0, 0, 0], ["La", "4i", 0.1625, 0, 0.5688], ["Ru", "4i", 0.2085, 0, 0.0882], ["Ga", "2d", 0, 0.5, 0.5], ["Ga", "4i", 0.3599, 0, 0.9448]]}}, "values": {"formation_energy_eV_per_atom": -0.564, "energy_above_hull_meV_per_atom": 67, "cohesive_energy_eV_per_atom": 4.68, "band_gap_eV": 0.0, "states_at_fermi_level_per_eV_per_atom": 0.53, "unenhanced_sommerfeld_coefficient_mJ_per_K2_per_mol_of_atoms": 1.24, "density_g_per_cm3": 7.33, "volume_Å3_per_atom": 23.44, "magnetic_order": "none", "dimensions_of_bonding": 3, "is_polar": false, "nearest_neighbours_Å": {"Ru–Ga": 2.52, "La–Ru": 2.64, "La–Ga": 3.23, "Ga–Ga": 3.38}, "neighbours": {"La1": "8 Ga (4 at 3.23 and 4 at 3.43 Å), 2 Ru at 3.31 Å and 4 La (2 at 3.61 and 2 at 3.66 Å)", "La2": "4 Ru (1 at 2.64, 1 at 2.66 and 2 at 3.45 Å, the nearest two 149° apart), 7 Ga at 3.43 to 3.49 Å and 4 La (1 at 3.61, 1 at 3.66 and 2 at 3.78 Å)", "Ru": "3 Ga (2 at 2.52 and 1 at 2.62 Å), 5 La (2 at 2.64 to 2.66 and 3 at 3.31 to 3.45 Å) and 2 Ru at 2.88 Å", "Ga1": "4 Ga (2 at 3.38 and 2 at 3.46 Å) and 8 La (4 at 3.43 and 4 at 3.47 Å) [cuboctahedron]", "Ga2": "3 Ru (2 at 2.52 and 1 at 2.62 Å) and 2 La at 3.23 Å"}, "lowest_mixture_of_other_formulas": [{"formula": "LaRuGa", "space_group": "P4/nmm", "share_of_atoms": 0.525, "formation_energy_eV_per_atom": -0.601, "structure_is_by_analogy": true}, {"formula": "La5Ru3Ga2", "space_group": "I2_13", "share_of_atoms": 0.25, "formation_energy_eV_per_atom": -0.526, "structure_is_by_analogy": true}, {"formula": "LaGa2", "space_group": "P6/mmm", "share_of_atoms": 0.225, "formation_energy_eV_per_atom": -0.819, "structure_is_from": "the Materials Project"}], "energy_above_that_mixture_meV_per_atom": 67}, "notes_on_the_results": {"notes": ["DFT reaches this structure both by itself and after a learned potential has taken the relaxation's first steps. No distortion of lower symmetry was looked for, except any that an order of spins or orbitals brings, so the crystal may be unstable against one.", "No lower state came from starting with parallel or opposed spins."]}, "run_times": {"relaxation_and_ground_state": ["The learned potential PET-MAD, first guess at the structure, which DFT may not use (8 atoms): 14 s on 4 vCPUs (AMD EPYC).", "r²SCAN single point, 4 runs (8 atoms): from 10 s (192 k-points, light settings) to 19 s (60 k-points, spin-polarised) on 4 vCPUs (AMD EPYC), summing to 61 s.", "r²SCAN single point, 9 runs: from 8 s (8 atoms, 196 k-points, spin-polarised, light settings) to 15 s (16 atoms, 98 k-points, spin-polarised, light settings) on 16 vCPUs (AMD EPYC), summing to 1.7 min.", "r²SCAN relaxation, 2 runs (8 atoms): 9 s (100 k-points, 6 steps) and 21 s (192 k-points, 9 steps) on 16 vCPUs (AMD EPYC).", "r²SCAN single point with band energies (8 atoms, 240 k-points, bands at 325 k-points): 14 s on 16 vCPUs (AMD EPYC).", "Together these used 44 vCPU-minutes."]}}